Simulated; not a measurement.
{"formula": "Ca6Mg2In", "space_group": "P-3m1", "property": "plasma frequency and Fermi velocity", "method": {"name": "r²SCAN", "program": "The DFT code and BoltzTraP2 26.3.1", "known_error": "In our tests on 28 metals, its plasma frequencies missed the measured ones by 13% in the median and were mostly too high, most of all in the magnets Fe and FeSn, at 1.7 and 2.6 times the measured."}, "notes": ["BoltzTraP2 interpolated the bands from 1598 irreducible k-points. The sums over the Fermi surface are at 300 K, without spin–orbit coupling. The plasma frequency is Drude's, unscreened. All electrons are taken to have one mean free path λ, which isn't calculated. Correlations that make electrons heavier are left out."], "values": {"plasma_frequency_eV": 3.14, "rms_fermi_velocity_1e5_m_per_s": 3.59, "resistivity_times_mean_free_path_1e-16_ohm_m2": 20.3, "lowest_plasma_frequency_eV": 2.98, "highest_plasma_frequency_eV": 3.44, "resistivity_times_mean_free_path_along_best_axis_1e-16_ohm_m2": 19.1, "resistivity_times_mean_free_path_along_worst_axis_1e-16_ohm_m2": 21.0}, "structure": {"cell": {"a": 5.719, "c": 10.8}, "sites": [["Ca", "2c", 0, 0, 0.3], ["Ca", "2d", "1/3", "2/3", 0.0891], ["Ca", "2d", "1/3", "2/3", 0.4441], ["Mg", "2d", "1/3", "2/3", 0.7632], ["In", "1a", 0, 0, 0]], "relaxed_in": "r²SCAN", "starting_structure": "a calculated one from the Alexandria database"}, "ground_state": {"method": "r²SCAN", "program": "dft", "energy_above_hull_meV_per_atom": 72, "magnetic_order": "none"}, "notes_on_the_results": {"notes": ["The plasma frequency is 2.98 eV in the ab plane and 3.44 along c, with a root mean square of 3.14. On their own k-mesh, these sums have 1.00 states per eV and atom at the Fermi level.", "The resistivity times λ is 21.0 × 10⁻¹⁶ Ω m² in the ab plane and 19.1 along c, with a harmonic mean of 20.3."]}, "run_times": {"this_property": ["r²SCAN single point with band energies (9 atoms, 196 k-points, bands at 38 k-points): 21 s on 4 vCPUs (AMD EPYC).", "r²SCAN single point with band energies, 8 runs (9 atoms, 196 k-points): from 7 s (bands at 98 k-points) to 22 s (bands at 1,598 k-points) on 16 vCPUs (AMD EPYC), summing to 2.0 min.", "BoltzTraP2, band interpolation and Boltzmann transport, 5 runs (9 atoms): from 4 s (6 bands, 38 irreducible k-points) to 18 s (7 bands, 1,598 irreducible k-points) on 4 vCPUs (Intel Xeon), summing to 37 s.", "Together these used 36 vCPU-minutes."]}}